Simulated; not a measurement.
{"formula": "Ti4Ir5Ga", "space_group": "P4/mmm", "property": "relaxed structure and formation energy", "method": {"name": "r²SCAN", "program": "our DFT code", "known_error": "On alloys and other crystals with few anions or none in our tests, it missed measured formation enthalpies by 0.05 eV per atom and volumes by 1.5% on average. Its competing phases and elements may have used any of our builds. Put on one zero, their energies agreed within 0.13 meV per atom in nine of ten, but about one magnetic run in fifty ended in another state."}, "notes": ["A learned potential took the relaxation's first steps, and DFT finished it. No distortion of lower symmetry was looked for, except any that an order of spins or orbitals brings, so the crystal may be unstable against one.", "The values with spin–orbit coupling rest on a further run, with no atom moved. All the others leave it out. In our tests on six compounds, our DFT code and VASP differed by 0.01 eV per atom on average in the coupling's effect on the formation energy.", "The hull is built from a list of measured and predicted phases of these elements, in the same method. Most of those were relaxed by a learned potential and then loosely by DFT, which in a few left the potential's cell as it was.", "In our tests the cohesive energies of 22 transition metals missed by 0.4 eV per atom on average, and a compound carries its elements' errors in proportion.", "The states at the Fermi level are averaged over about 0.1 eV.", "A label such as Ti1 counts that element's sites, in the structure's order.", "The formation energy is relative to ω-Ti (lower in r²SCAN than its usual form), fcc Ir and α-Ga.", "Our list of phases has no other structure of this formula, so none was compared."], "values": {"formation_energy_eV_per_atom": -0.87, "energy_above_hull_meV_per_atom": 53, "cohesive_energy_eV_per_atom": 6.59, "band_gap_eV": 0.0, "states_at_fermi_level_per_eV_per_atom": 0.72, "unenhanced_sommerfeld_coefficient_mJ_per_K2_per_mol_of_atoms": 1.71, "density_g_per_cm3": 13.84, "volume_Å3_per_atom": 14.67, "magnetic_order": "none", "formation_energy_with_spin_orbit_eV_per_atom": -0.858, "band_gap_with_spin_orbit_eV": 0.0, "states_at_fermi_level_with_spin_orbit_per_eV_per_atom": 0.74, "dimensions_of_bonding": 3, "is_polar": false, "nearest_neighbours_Å": {"Ir–Ga": 2.64, "Ti–Ir": 2.68}, "neighbours": {"Ti1": "8 Ir (4 at 2.69 and 4 at 2.70 Å) and 4 Ti at 2.92 Å [cuboctahedron]", "Ti2": "8 Ir (4 at 2.68 and 4 at 2.72 Å) and 4 Ti at 2.92 Å", "Ir1": "8 Ti at 2.70 Å and 4 Ir at 2.92 Å [cuboctahedron]", "Ir2": "8 Ti (4 at 2.69 and 4 at 2.72 Å) and 4 Ir at 2.92 Å [cuboctahedron]", "Ir3": "4 Ga at 2.64 Å, 4 Ti at 2.68 Å and 4 Ir at 2.92 Å", "Ga": "8 Ir at 2.64 Å and 4 Ga at 2.92 Å"}, "shortest_distances_of_other_pairs_Å": {"Ti–Ga": 3.34}, "lowest_mixture_of_other_formulas": [{"formula": "TiIr", "space_group": "Cmmm", "share_of_atoms": 0.6, "formation_energy_eV_per_atom": -0.957, "structure_is_from": "OQMD"}, {"formula": "Ir2TiGa", "space_group": "I4/mmm", "share_of_atoms": 0.4, "formation_energy_eV_per_atom": -0.874, "structure_is_from": "OQMD"}], "energy_above_that_mixture_meV_per_atom": 53}, "structure": {"cell": {"a": 2.925, "c": 17.146}, "sites": [["Ti", "2g", 0, 0, 0.1014], ["Ti", "2g", 0, 0, 0.3051], ["Ir", "1c", 0.5, 0.5, 0], ["Ir", "2h", 0.5, 0.5, 0.2016], ["Ir", "2h", 0.5, 0.5, 0.4045], ["Ga", "1b", 0, 0, 0.5]], "relaxed_in": "r²SCAN", "before_relaxation": {"source": "a calculated one from the Alexandria database", "space_group": "P4/mmm", "cell": {"a": 2.924, "c": 17.514}, "sites": [["Ti", "2g", 0, 0, 0.1012], ["Ti", "2g", 0, 0, 0.3044], ["Ir", "1c", 0.5, 0.5, 0], ["Ir", "2h", 0.5, 0.5, 0.2018], ["Ir", "2h", 0.5, 0.5, 0.4023], ["Ga", "1b", 0, 0, 0.5]]}}, "notes_on_the_results": {"notes": ["No lower state came from starting with parallel or opposed spins."]}, "run_times": {"relaxation_and_ground_state": ["The learned potential PET-MAD, first guess at the structure, which DFT may not use (10 atoms): 12 s on 4 vCPUs (AMD EPYC).", "Our DFT code, r²SCAN single point, 20 runs: from 12 s (10 atoms, 242 k-points, light settings) to 37 s (20 atoms, 121 k-points, spin-polarised, light settings) on 4 vCPUs (AMD EPYC), summing to 7.6 min.", "Our DFT code, r²SCAN relaxation, 2 runs (10 atoms): 11 s (324 k-points, 6 steps) and 12 s (576 k-points, 4 steps) on 16 vCPUs (AMD EPYC).", "Our DFT code, r²SCAN single point with band energies (10 atoms, 507 k-points, bands at 169 k-points): 13 s on 16 vCPUs (AMD EPYC).", "Our DFT code, r²SCAN single point with density of states (10 atoms, 162 k-points, 1,296-point k-mesh for the density of states): 24 s on 4 vCPUs (AMD EPYC).", "Our DFT code, r²SCAN+SOC single point with density of states (10 atoms, 162 k-points, 1,296-point k-mesh for the density of states): 22 s on 16 vCPUs (AMD EPYC).", "Together these used 48 vCPU-minutes."]}}